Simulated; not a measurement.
{"formula": "ScZr2Co9", "space_group": "R-3m", "property": "magnetic moments under pressure", "method": {"name": "r²SCAN, from cells of slightly less and more volume with the shape and atoms relaxed, at 0 K", "program": "dft", "known_error": "In our tests of r²SCAN on three strongly magnetic metals, the net moment's fall with pressure was within 12% of the measured one in two of them, but three times too small in YFe₂, and in 29 crystals whose d ln m/d ln V was 1 or more, another meta-GGA found no magnetic order in half, and typically differed by a factor of two in the rest."}, "notes": ["The remaining notes are on the crystal's structure and ground state.", "r²SCAN puts the magnetic metals Cr, Fe and Co too low in energy beside many of their compounds, so one that has been made can seem unstable, most of all where that element is among its competing phases.", "r²SCAN can give a metal moments that are too large, or that the real one lacks, and can choose the wrong order."], "caution": "Some of these results are doubtful; see the notes after them.", "structure": {"cell": {"a": 4.839, "c": 23.715}, "sites": [["Sc", "3a", 0, 0, 0], ["Zr", "6c", 0, 0, 0.1399], ["Co", "3b", 0, 0, 0.5], ["Co", "6c", 0, 0, 0.3314], ["Co", "18h", 0.1679, 0.8321, 0.2502]], "relaxed_in": "r²SCAN", "starting_structure": "a calculated one from the Alexandria database"}, "values": {"log_moment_slope_with_log_volume": 1.25, "hydrostatic_bulk_modulus_GPa": 158}, "ground_state": {"method": "r²SCAN", "program": "dft", "energy_above_hull_meV_per_atom": 54, "magnetic_order": "ferromagnetic"}, "notes_on_the_results": {"notes": ["With 2% less and more volume (steps of 0.02 in ln V), and the shape and atoms relaxed, in the same magnetic order, the pressure changes by +3.31 and −3.02 GPa, which is a bulk modulus of 158 GPa. Each 1% of volume changes a by 0.33% and c by 0.33%.", "The integral of the spin density's size, which is 1.49 μB per atom, changes by −2.51% when squeezed and by +2.50% when stretched, so d ln m/d ln V is 1.25. The net moment changes by −0.248 and +0.252 μB per formula unit.", "Its elastic constants didn't settle whether the structure is mechanically stable, and these results are for it with its symmetry kept."]}, "run_times": {"this_property": ["r²SCAN relaxation in a fixed cell, 5 runs (12 atoms, 500 k-points, spin-polarised): from 43 s (2 steps) to 74 s (4 steps) on 16 vCPUs (Intel Xeon), summing to 4.5 min."]}}